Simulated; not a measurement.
{"material": "amorphous Si₆₅Na₃₅ oxide", "nominal_atomic_percent": {"Na": 14.14, "O": 59.6, "Si": 26.26}, "how_its_cells_were_made": "The learned potential PET-MAD-S 1.6 cooled 6 melts of about 99 atoms (starting temperature 3800 to 4200 K) at 84 to 93 K/ps, with its pressure corrected to DFT's, to 45% of their starting temperature, and then to 300 K in a few ps. VASP, in r²SCAN+rVV10 without spin, then relaxed each glass's atoms and volume at 0 K. Springs kept the hot anions from pairing. So fast a quench leaves more disorder than a real glass has, and the composition may really crystallise or unmix.", "cell": "Number 1 of 6. One cell's values scatter about the glass's.", "atoms_in_the_cell": {"Na": 14, "O": 59, "Si": 26}, "structure": {"method": "A learned potential's quench, last relaxed in r²SCAN+rVV10 by our DFT code.", "cubic_cell_side_angstrom": 11.252, "positions_angstrom": {"Na": [[1.79, 2.59, 11.09], [0.3, 10.05, 8.66], [9.6, 8.38, 2.77], [10.98, 8.74, 5.8], [7.87, 10.61, 4.59], [0.14, 0.35, 5.47], [1.23, 5.79, 3.87], [9.14, 4.38, 8.81], [5.8, 9.3, 8.23], [2.73, 10.59, 6.92], [2.8, 7.11, 6.99], [9.55, 6.29, 0.04], [5.05, 3.98, 7.59], [11.25, 0.2, 1.59]], "O": [[3.64, 8.67, 4.85], [8.42, 6.42, 9.33], [3.76, 3.3, 1.43], [6.45, 3.39, 1.12], [10.31, 1.5, 10.99], [3.13, 4.9, 7.66], [1.28, 3.11, 8.66], [2.19, 8.88, 8.63], [10.08, 2.15, 8.48], [8.85, 2.39, 1.55], [10.69, 3.93, 4.11], [7.22, 2.75, 3.51], [9.21, 11.03, 9.34], [2.44, 6.31, 1.07], [8.66, 3.08, 5.7], [11.13, 1.35, 3.51], [10.14, 5.0, 6.56], [8.34, 4.86, 2.22], [6.31, 8.44, 5.36], [3.57, 7.17, 10.08], [5.95, 1.88, 8.14], [4.63, 0.16, 1.09], [1.06, 0.67, 7.71], [3.67, 1.42, 3.2], [7.46, 7.27, 1.65], [8.96, 8.63, 4.98], [0.67, 5.63, 8.38], [7.7, 9.73, 2.58], [5.91, 5.33, 2.88], [3.12, 10.2, 2.79], [7.51, 11.19, 7.29], [4.73, 5.16, 0.0], [1.91, 8.71, 0.17], [6.46, 1.58, 5.63], [4.09, 3.93, 4.04], [1.36, 9.87, 4.84], [1.89, 7.99, 2.91], [11.14, 7.38, 1.37], [6.05, 0.11, 10.17], [7.8, 6.88, 6.77], [1.8, 3.37, 3.31], [2.36, 4.76, 10.22], [6.04, 9.22, 0.53], [4.06, 9.76, 10.23], [7.75, 6.48, 4.2], [5.16, 2.67, 10.4], [7.85, 2.01, 9.91], [8.17, 8.92, 8.31], [0.01, 2.65, 6.3], [9.76, 4.11, 10.86], [10.22, 7.42, 7.61], [0.06, 3.17, 1.55], [10.03, 10.42, 6.92], [0.86, 6.69, 5.89], [6.24, 4.23, 5.42], [2.04, 0.82, 1.15], [5.43, 8.2, 2.91], [4.74, 6.39, 4.9], [4.91, 10.96, 6.93]], "Si": [[6.26, 1.66, 9.73], [9.34, 1.35, 9.68], [5.26, 4.98, 4.32], [3.27, 5.87, 10.99], [7.18, 2.91, 5.1], [11.17, 6.2, 7.05], [0.26, 2.81, 3.15], [2.85, 8.66, 10.05], [10.19, 3.67, 5.64], [5.03, 3.64, 0.46], [6.68, 8.74, 1.95], [8.79, 10.38, 7.87], [3.32, 2.97, 2.98], [7.71, 3.35, 2.1], [0.36, 2.06, 7.81], [5.16, 10.44, 11.19], [1.45, 7.62, 1.34], [6.1, 0.71, 6.97], [7.36, 6.05, 2.71], [1.93, 4.62, 8.63], [10.04, 2.93, 0.57], [2.41, 9.24, 3.87], [8.64, 7.35, 8.1], [5.04, 7.97, 4.46], [7.79, 7.66, 5.35], [3.27, 0.34, 2.01]]}}, "density": {"method": "The volume that VASP's r²SCAN+rVV10 gave after the learned potential's quench.", "known_error": "It was 4% from the measured density (root mean square) in 45 oxide glasses and dense films.", "g_per_cm3": 2.33}, "thermal_conductivity": {"method": "Calculated by the harmonic theory of Allen and Feldman, in r²SCAN+rVV10 without spin, by our plane-wave PAW DFT code. That relaxed the cell's atoms again at its volume, to 0.003 eV/Å, and found its force constants by perturbation theory, at 500 eV and Γ. They were interpolated to 4×4×4 wavevectors, with the long-ranged forces of the Born charges. A mode's diffusivity sums its couplings to the others by the heat flux, and we gave that sum's delta function a Gaussian's standard deviation of 1.3 meV, which is four spacings of the lower half of the modes. The modes have Bose–Einstein statistics, and the structure is frozen at every temperature. Anharmonicity, the long free paths of sound waves, any electrons' heat and a film's interfaces are left out.", "known_error": "It usually reads low, and it failed its check on films. For about 55 bulk oxide glasses at room temperature, it gave a median 0.8 of the measured value, and 0.65 to 1.1 for eight in ten. About a quarter of those were measured as diffusivities, which we multiplied by our own heat capacities. For 19 oxide and nitride films the median was 0.8 too, but that range was 0.5 to 1.6, and it predicted the changes between one laboratory's films no better than assuming none. In–Zn and In–Ga–Zn oxides read 0.45 to 0.75, and no oxide of Hf or Zr could be checked. Other temperatures are nearly unchecked, and the cold values can be much lower still, as Si₃N₄'s was at 100 K.", "at_300_k_w_per_m_k": 0.812, "along_x_y_and_z_at_300_k_w_per_m_k": [0.801, 0.88, 0.754], "by_temperature_w_per_m_k": {"100 K": 0.439, "150 K": 0.588, "200 K": 0.688, "250 K": 0.759, "300 K": 0.812, "400 K": 0.885, "500 K": 0.931, "600 K": 0.961}}, "dielectric_response": {"method": "Perturbation theory in r²SCAN+rVV10 by our DFT code, on a shifted 2×2×2 mesh, with the ions' part from the harmonic modes at Γ. One soft mode can dominate that part in a cell.", "known_error": "These weren't themselves checked against measurements. In 356 oxide cells both constants were a median 2% above those of a method in VASP, whose static constant erred by about 25% against measured oxides. That one was 1.6 to 1.8 times too high for five of nine films with much La or Zr, and only 0.4 to 0.6 of the four highest measured constants, those of Nb₂O₅, SrTa₂O₆, LaLuO₃ and a bismuth borate.", "electronic_dielectric_constant": 2.2, "static_dielectric_constant": 6.22, "mean_born_charges_e": {"Na": 1.07, "O": -1.6, "Si": 3.05}}, "run_times": ["r²SCAN+rVV10 relaxation, perturbation theory with a field and Allen–Feldman sums in our DFT code (99 atoms): 420 s on 16 vCPUs (AMD EPYC)."]}